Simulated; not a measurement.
{"formula": "NbN", "space_group": "P6_3/mmc", "property": "plasma frequency and Fermi velocity", "method": {"name": "r²SCAN", "program": "The DFT code and BoltzTraP2 26.3.1", "known_error": "In our tests on 28 metals, its plasma frequencies missed the measured ones by 13% in the median and were mostly too high, most of all in the magnets Fe and FeSn, at 1.7 and 2.6 times the measured."}, "notes": ["BoltzTraP2 interpolated the bands from 1288 irreducible k-points. The sums over the Fermi surface are at 300 K, without spin–orbit coupling. The plasma frequency is Drude's, unscreened. All electrons are taken to have one mean free path λ, which isn't calculated. Correlations that make electrons heavier are left out.", "The remaining notes are on the crystal's structure and ground state.", "A crystal with this formula and space group has been made, but this one began from another, predicted structure, and needn't have the same arrangement of atoms."], "values": {"plasma_frequency_eV": 2.47, "rms_fermi_velocity_1e5_m_per_s": 4.41, "resistivity_times_mean_free_path_1e-16_ohm_m2": 36.0, "lowest_plasma_frequency_eV": 2.46, "highest_plasma_frequency_eV": 2.49, "resistivity_times_mean_free_path_along_best_axis_1e-16_ohm_m2": 35.6, "resistivity_times_mean_free_path_along_worst_axis_1e-16_ohm_m2": 36.2}, "measured": ["Measured on NbN (Fm-3m): plasma energy 9.15 eV (film, Drude-Lorentz fit to a published dielectric function).", "Measured on NbN (Fm-3m): plasma energy 7.17 eV (film, 295 K, Drude-Lorentz fit to published optical spectra)."], "structure": {"cell": {"a": 2.964, "c": 11.308}, "sites": [["Nb", "4f", "1/3", "2/3", 0.1236], ["N", "2a", 0, 0, 0], ["N", "2b", 0, 0, 0.25]], "relaxed_in": "r²SCAN", "starting_structure": "a calculated one from the Open Quantum Materials Database"}, "ground_state": {"method": "r²SCAN", "program": "dft", "energy_above_hull_meV_per_atom": 0, "magnetic_order": "none"}, "notes_on_the_results": {"notes": ["The plasma frequency is 2.46 eV in the ab plane and 2.49 along c, with a root mean square of 2.47. On their own k-mesh, these sums have 0.13 states per eV and atom at the Fermi level.", "The resistivity times λ is 36.2 × 10⁻¹⁶ Ω m² in the ab plane and 35.6 along c, with a harmonic mean of 36.0."]}, "run_times": {"this_property": ["r²SCAN single point with band energies, 2 runs (8 atoms, 676 k-points): 12 s (bands at 90 k-points) and 14 s (bands at 208 k-points) on 4 vCPUs (Intel Xeon).", "r²SCAN single point with band energies, 5 runs (8 atoms, 676 k-points): from 5 s (bands at 320 k-points) to 12 s (bands at 1,288 k-points) on 16 vCPUs, summing to 37 s.", "BoltzTraP2, band interpolation and Boltzmann transport, 4 runs (8 atoms, 5 bands): from 3 s (90 irreducible k-points) to 13 s (1,288 irreducible k-points) on 4 vCPUs (Intel Xeon), summing to 25 s.", "Together these used 13 vCPU-minutes."]}}